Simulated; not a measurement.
{"formula": "LaCoBN", "space_group": "P4/nmm", "property": "plasma frequency and Fermi velocity", "method": {"name": "r²SCAN", "program": "The DFT code and BoltzTraP2 26.3.1", "known_error": "In our tests on 28 metals, its plasma frequencies missed the measured ones by 13% in the median and were mostly too high, most of all in the magnets Fe and FeSn, at 1.7 and 2.6 times the measured."}, "notes": ["BoltzTraP2 interpolated the bands from 3249 irreducible k-points. The sums over the Fermi surface are at 300 K, without spin–orbit coupling. The plasma frequency is Drude's, unscreened. All electrons are taken to have one mean free path λ, which isn't calculated. Correlations that make electrons heavier are left out.", "The remaining notes are on the crystal's structure and ground state.", "r²SCAN puts the magnetic metals Cr, Fe and Co too low in energy beside many of their compounds, so this crystal's energy above the hull may be too high."], "structure": {"origin_choice": 2, "cell": {"a": 3.722, "c": 7.367}, "sites": [["La", "2c", 0.25, 0.25, 0.3173], ["Co", "2a", 0.75, 0.25, 0], ["B", "2c", 0.25, 0.25, 0.8673], ["N", "2c", 0.25, 0.25, 0.6654]], "relaxed_in": "r²SCAN", "starting_structure": "a calculated one, made by putting other elements into a structure from the Materials Project or the Crystallography Open Database and relaxing it with the learned potential PET-OMat"}, "values": {"plasma_frequency_eV": 2.63, "rms_fermi_velocity_1e5_m_per_s": 4.25, "resistivity_times_mean_free_path_1e-16_ohm_m2": 32.2, "lowest_plasma_frequency_eV": 2.55, "highest_plasma_frequency_eV": 2.67, "resistivity_times_mean_free_path_along_best_axis_1e-16_ohm_m2": 30.7, "resistivity_times_mean_free_path_along_worst_axis_1e-16_ohm_m2": 35.7}, "ground_state": {"method": "r²SCAN", "program": "dft", "energy_above_hull_meV_per_atom": 21, "magnetic_order": "none"}, "notes_on_the_results": {"notes": ["The plasma frequency is 2.67 eV in the ab plane and 2.55 along c, with a root mean square of 2.63. On their own k-mesh, these sums have 0.19 states per eV and atom at the Fermi level.", "The resistivity times λ is 30.7 × 10⁻¹⁶ Ω m² in the ab plane and 35.7 along c, with a harmonic mean of 32.2."]}, "run_times": {"this_property": ["r²SCAN single point with band energies, 2 runs (8 atoms, 432 k-points): 16 s (bands at 90 k-points) and 18 s (bands at 195 k-points) on 4 vCPUs (AMD EPYC).", "r²SCAN single point with band energies, 8 runs (8 atoms, 432 k-points): from 8 s (bands at 320 k-points) to 17 s (bands at 1,624 k-points) on 16 vCPUs (AMD EPYC), summing to 98 s.", "BoltzTraP2, band interpolation and Boltzmann transport, 4 runs (8 atoms, 5 bands): from 4 s (90 irreducible k-points) to 12 s (1,183 irreducible k-points) on 4 vCPUs (AMD EPYC), summing to 26 s.", "BoltzTraP2, band interpolation and Boltzmann transport (8 atoms, 5 bands, 3,249 irreducible k-points): 47 s on 32 vCPUs (Intel Xeon).", "Together these used 55 vCPU-minutes."]}}